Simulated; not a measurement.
{"property": "adsorption energy", "adsorbate": "CH2F2", "adsorbate_name": "difluoromethane", "adsorbate_formula": "CH2F2", "surface": "Ru(0001), with a full layer of H in fcc hollows", "series": ["Adsorption of the fluoromethanes on Ru(0001), with a full layer of H in fcc hollows, changing the number of F", "Adsorption of compounds of C on Ru(0001), with a full layer of H in fcc hollows, changing the ligands", "Adsorption of CH2F2 on Ru(0001), changing how the surface is ended"], "definition": "The energy of the slab with one adsorbate, less those of the relaxed clean slab and the free adsorbate, so that a negative one means binding. It has no zero-point, thermal or spin–orbit term.", "method": "Plane-wave PAW DFT, with a dipole correction and Gaussian smearing of 0.2 eV, extrapolated to none. r²SCAN+rVV10 relaxed the slabs at a cutoff of 570 eV with a shifted 2×2 mesh, and their energies are single points with a shifted 3×3 mesh. rev-vdW-DF2 and vdW-DF2 each relaxed the lowest structure and its references again, with no search of its own (so a looser form may be lower in it) and with the slab scaled to its own lattice, at 510 eV (570 for vdW-DF2). The free adsorbate is in a box, at Γ with 0.01 eV of smearing. The DFT code's cutoffs are the middle of a smooth edge, and its single points have its search for lower electronic states. The slab's runs have no spin.", "slab": "The slab was cut from the bulk crystal, with 4 atomic layers. The lowest 2 are held at the bulk's places. Its cell has 64 Ru and 16 H, and one adsorbate on one side, which is 0.99 per nm².", "search": "The learned potential PET-MAD with D3 and another learned potential proposed poses from 208 starts and 48 further moves. DFT took a few steps in 10 trials, and went on to relax 3. The search was for the whole molecule, and didn't look for its reactions, whose products may lie much lower. Starts were put in contact, so a barrier may lie between the gas and a structure here.", "known_errors": "This sort of face wasn't checked against measurements. On others r²SCAN+rVV10 mostly bound small adsorbates too strongly, with mean errors of 23% for atoms, radicals and CO on bare metals, 31% for other molecules there and 41% on bare conducting compounds. Against the RPA on its own structures, on Cu, Ru, Mo and TiN, r²SCAN+rVV10 bound molecules more strongly by 0.42 eV on average (44%, in 38 cases), and atoms and radicals by 0.45 eV (12%, in 17). rev-vdW-DF2 did so by 21% and 13%. In 70 random cases, two searches that were at least as thorough as this one differed by over 0.05 eV in five (by up to 1.2 eV, or about 50%), and in a sixth only one of them found a minimum with the molecule whole. So a lower structure is missed in a few per cent or more. In 25 cases, 1.3 to 2 times the area moved the energy by 0.02 eV on average (1%), and 0.19 at most. On ten metallic faces two more held layers moved CO's and O's energies by 0.06 eV on average (2%), and by 0.13 at most.", "adsorption_energy_eV": {"r²SCAN+rVV10": -0.24, "rev-vdW-DF2": -0.18, "vdW-DF2": -0.2}, "agreement": "The 3 functionals agree on the sign. They span 0.06 eV, or 25% of r²SCAN+rVV10's value.", "in_r²SCAN+rVV10": {"geometry": {"about": "A bond here is a distance within 0.4 Å of the sum of two covalent radii, or 0.3 Å with H.", "binding": "No atom of it is within bonding distance of the surface, and it has no ordinary hydrogen bond.", "pair_that_comes_nearest_to_a_bond_ang": {"adsorbate H to surface Ru": 3.17}, "height_of_its_lowest_F_over_the_outermost_Ru_ang": 3.52, "its_most_changed_bonds_free_and_adsorbed_ang": {"C–F": [[1.359, 1.362], [1.36, 1.362]], "C–H": [[1.092, 1.094], [1.092, 1.092]]}, "largest_move_in_the_slab_but_for_H_ang": {"Ru": 0.0}, "shortest_distance_to_its_periodic_images_ang": 8.58}, "parts_of_the_energy_eV": {"straining_the_slab": 0.0, "straining_the_adsorbate": 0.0, "joining_the_two_in_those_shapes": -0.24}, "rVV10's_term_within_the_whole_eV": -0.17, "bader_charges_e": {"net_on_the_adsorbate's_atoms": -0.03}, "dipole_of_the_free_adsorbate_debye": 1.88, "work_function_clean_and_covered_eV": [5.08, 4.78], "d_band_centre_of_the_clean_site_from_the_fermi_level_eV": {"Ru": -1.82}, "vibrations": {"about": "Harmonic and unscaled. The slab is fixed. Modes against the surface are rough, and those under 100 cm⁻¹ aren't listed.", "free_per_cm": [3103, 3029, 1525, 1446, 1267, 1182, 1109, 1067, 528], "adsorbed_per_cm": [3097, 3017, 1513, 1441, 1264, 1176, 1099, 1047, 526, 125], "change_of_zero_point_energy_on_adsorption_eV": 0.01}, "structure": {"about": "In Å, from the slab's nearest atom, with z along the outward normal.", "cell_ang": [[10.788, 0.0, 0.0], [-5.394, 9.343, 0.0], [0.0, 0.0, 24.0]], "adsorbate": ["C -1.33 -0.57 2.77", "H -1.33 -0.32 3.83", "H -1.34 0.31 2.11", "F -2.42 -1.33 2.50", "F -0.21 -1.30 2.49"], "nearest_atoms_of_the_slab": ["H 0.00 0.00 0.00", "H -2.69 0.00 0.00", "H -1.35 -2.35 0.00", "H -1.35 2.32 0.01", "H 1.36 -2.35 0.01", "H -4.05 -2.35 0.01", "Ru -1.35 0.77 -1.03", "Ru 0.00 -1.57 -1.03", "Ru -2.70 -1.57 -1.03", "H 1.35 2.33 0.01"]}}, "as_the_other_functionals_relaxed_it": {"rev-vdW-DF2": {"lattice_longer_by_percent": 0.5, "distance_from_its_H_to_Ru_ang": 3.25}, "vdW-DF2": {"lattice_longer_by_percent": 3.6, "distance_from_its_H_to_Ru_ang": 3.42}}, "orbital_levels_from_the_vacuum_eV": {"about": "An empty level within 1.2 eV of the vacuum is left out.", "r²SCAN+rVV10": {"free_adsorbate": {"highest_filled": -8.54}}}, "runs_below": "They are those on the slab with its adsorbate, and any that ran out of memory. The references' had like inputs, and are left out with their warnings. The first steps were stopped after six on purpose, which the DFT code can call a failure.", "run_times": ["relaxations with a learned potential, and not DFT (85 atoms): 17 s on one shared H100.", "search for poses with the learned potential PET-MAD-S 1.6.0 and D3 (85 atoms): 881 s on 16 vCPUs (AMD EPYC).", "r²SCAN+rVV10 first steps from several poses in the DFT code, 3 runs (85 atoms): 755 to 855 s each on 8 vCPUs (AMD EPYC, Intel Xeon).", "r²SCAN+rVV10 relaxation, 3 runs (85 atoms): 67 to 921 s each on 8 vCPUs (AMD EPYC, Intel Xeon).", "r²SCAN+rVV10 forces at displaced structures, for vibrations, in the DFT code (85 atoms): 4,385 s on 8 vCPUs (Intel Xeon).", "r²SCAN+rVV10 single point, 2 runs (85 atoms): 493 to 933 s each on 8 vCPUs (AMD EPYC, Intel Xeon).", "rev-vdW-DF2 relaxation (85 atoms): 148 s on 8 vCPUs (AMD EPYC).", "rev-vdW-DF2 single point (85 atoms): 247 s on 8 vCPUs (Intel Xeon).", "vdW-DF2 relaxation (85 atoms): 207 s on 8 vCPUs (AMD EPYC).", "vdW-DF2 single point (85 atoms): 270 s on 8 vCPUs (Intel Xeon)."]}